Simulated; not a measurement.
{"formula": "Ca3P6O6N8", "space_group": "P-3", "property": "relaxed structure and formation energy", "method": {"name": "r²SCAN", "program": "dft", "known_error": "On compounds other than oxides and halides in our tests, it missed measured formation enthalpies by 0.06 eV per atom and volumes by 1.6% on average. Its competing phases and elements may have used any of our builds. Put on one zero, their energies agreed within 0.13 meV per atom in nine of ten, but about one magnetic run in fifty ended in another state."}, "notes": ["The hull is built from a list of measured and predicted phases of these elements, in the same method. Most of those were relaxed by a learned potential and then loosely by DFT, which in a few left the potential's cell as it was.", "A label such as Ca1 counts that element's sites, in the structure's order.", "The formation energy is relative to fcc Ca, black P (measured enthalpies usually start from red P or else from white P, which lies higher), O₂ molecules and N₂ molecules.", "Our list of phases has no other structure of this formula, so none was compared.", "The gap in r²SCAN is typically 20 to 30% too narrow, by our tests."], "caution": "Some of these results are doubtful; see the notes after them.", "structure": {"cell": {"a": 7.224, "c": 5.834}, "sites": [["Ca", "1a", 0, 0, 0], ["Ca", "2d", "1/3", "2/3", 0.1184], ["P", "6g", 0.1779, 0.3966, 0.6172], ["O", "6g", 0.0748, 0.3605, 0.8532], ["N", "2d", "1/3", "2/3", 0.5878], ["N", "6g", 0.0334, 0.3338, 0.3896]], "relaxed_in": "r²SCAN", "before_relaxation": {"source": "a guess, made by putting other elements into another crystal's structure, and relaxing or resizing it with learned potentials", "space_group": "P-3", "cell": {"a": 7.222, "c": 5.834}, "sites": [["Ca", "1a", 0, 0, 0], ["Ca", "2d", "1/3", "2/3", 0.1163], ["P", "6g", 0.177, 0.3969, 0.6164], ["O", "6g", 0.074, 0.3624, 0.8525], ["N", "2d", "1/3", "2/3", 0.5837], ["N", "6g", 0.0327, 0.3324, 0.3885]]}}, "values": {"formation_energy_eV_per_atom": -1.719, "energy_above_hull_meV_per_atom": 4, "cohesive_energy_eV_per_atom": 5.28, "band_gap_eV": 4.83, "gap_is_direct": false, "least_direct_gap_eV": 4.87, "density_g_per_cm3": 3.24, "volume_Å3_per_atom": 11.46, "magnetic_order": "none", "dimensions_of_bonding": 3, "is_polar": false, "nearest_neighbours_Å": {"P–O": 1.52, "P–N": 1.59, "Ca–O": 2.53}, "neighbours": {"Ca1": "6 O at 2.53 Å and 6 N at 3.23 Å", "Ca2": "6 O (3 at 2.58 and 3 at 2.86 Å) and 4 N (1 at 2.74 and 3 at 2.79 Å) [1 more N at 3.10 Å]", "P": "1 O at 1.52 Å and 3 N (1 at 1.59, 1 at 1.61 and 1 at 1.70 Å)", "O": "1 P at 1.52 Å and 3 Ca (1 at 2.53, 1 at 2.58 and 1 at 2.86 Å)", "N1": "3 P at 1.70 Å and 1 Ca at 2.74 Å", "N2": "2 P at 1.59 and 1.61 Å (125° apart) and 2 Ca at 2.79 and 3.23 Å"}, "shortest_distances_of_other_pairs_Å": {"Ca–P": 3.34}, "lowest_mixture_of_other_formulas": [{"formula": "Ca2P2O7", "space_group": "P4_1", "share_of_atoms": 0.41, "formation_energy_eV_per_atom": -3.003}, {"formula": "CaP2N4", "space_group": "Ama2", "share_of_atoms": 0.391, "formation_energy_eV_per_atom": -1.043, "structure_is_from": "our own calculations"}, {"formula": "P3N5", "space_group": "C2/c", "share_of_atoms": 0.199, "formation_energy_eV_per_atom": -0.421, "structure_is_from": "the Materials Project"}], "energy_above_that_mixture_meV_per_atom": 4}, "notes_on_the_results": {"notes": ["A learned potential took the relaxation's first steps, and DFT finished it. Its relaxation looked for no distortion of lower symmetry, except any that an order of spins or orbitals brings. A separate calculation of its harmonic phonons, in the same method, gave an imaginary mode. That may mean that the crystal would distort at 0 K. These values are for the structure as given.", "Through its 6 O and 6 N, Ca1 shares faces with 6 Ca, edges with 6 P, and corners with 6 P. Through its 6 O and 4 N, Ca2 shares faces with 3 Ca, edges with 3 Ca and 3 P, and corners with 9 P. Through its 1 O and 3 N, P shares edges with 2 Ca, and corners with 4 Ca and 4 P (P–N–P 119 to 125°).", "The relaxed crystal is itself among the listed phases, one built by analogy with a form of Sr₃P₆O₆N₈.", "No moments survive from a start with parallel spins.", "The band gap is indirect, from A to Γ. The least direct gap lies at Γ."]}, "run_times": {"relaxation_and_ground_state": ["The learned potential PET-MAD, first guess at the structure, which DFT may not use (23 atoms): 11 s on 4 vCPUs (Intel Xeon).", "r²SCAN single point, 2 runs (23 atoms): 6 s (175 k-points) and 10 s (4×4×4 k-mesh, spin-polarised) on 16 vCPUs (AMD EPYC).", "r²SCAN relaxation (23 atoms, 4×4×4 k-mesh, 7 steps): 10 s on 16 vCPUs (AMD EPYC).", "r²SCAN single point with band energies (23 atoms, 4×4×4 k-mesh, bands at 69 k-points): 13 s on 16 vCPUs (AMD EPYC).", "r²SCAN single point with band energies (23 atoms, 4×4×4 k-mesh, bands at 14 k-points): 14 s on 4 vCPUs (AMD EPYC).", "Together these used 12 vCPU-minutes."]}}